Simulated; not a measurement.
{"subject": "A step of wet etching: the Si–O bond of Si(CH₃)(OH)₂–OSiH₃, attacked in water by water, helped by acetic acid, with 3 further water molecules", "context": "The cluster is a free molecule that stands for one site of a low-k organosilicate, with no lattice to hold it. The etchant is met in etchants and developers with acetic acid. Clusters and etchants are crossed systematically, so this needn't be a workable etch, and one step's rate isn't a film's etch rate.", "cluster_smiles": "C[Si:1](O)(O)[O:2][SiH3]", "etchant_smiles": "[OH2:3].CC(O)=O", "numbered_atoms": "1 is the centre, 2 leaves it, and 3 or an atom like it attacks. Protons on N, O, S and halogens are free to move, so the names are of the starting forms.", "total_charge": 0, "method": {"search": "A learned potential (OrbMol-v2), with a correction for the solvent that we fitted to DFT, searched at random for the complexes, intermediates and saddles, with protons passing directly or by way of the other molecules. It kept only paths on which the named etchant breaks the named bond, though a water may bind the centre too, and which leave the cluster's other bonds whole. So an attack by another of the molecules, on another bond or on a capping group may be faster. Most of that search ran on a quicker network that we taught to copy the potential, which then refined the lowest. All structures are closed shells, so no path by way of radicals, or of the solid's own electrons and holes, was searched.", "structures_and_vibrations": "B3LYP-D4 in PySCF, in a C-PCM continuum of water with SMD's radii (but at least 2 Å for metals), then converged the lowest candidates, followed each saddle downhill to both its ends by relaxations in short steps, and gave the vibrations, by differences of its forces. Its basis is def2-SVP on H to F, and def2-TZVP on heavier atoms without the main groups' f functions, with diffuse functions on N, chalcogens and halogens. Every structure, vibration and energy here is from DFT or beyond. ", "energies": "Final energies are single points by PySCF, in the def2-TZVPD basis with density fitting, in SMD's continuum of water at 25 °C, with SMD18's radii for Br and I and at least 2 Å for each metal. Elements past Kr have def2's scalar-relativistic core potentials, and there is no other relativity, no spin–orbit coupling and no counterpoise correction. The second continuum is C-PCM, with 1.2 times the van der Waals radii (1.32 Å for H, and at least 2.4 Å for metals) and no surface tensions. The values in a vacuum are on the same structures. There most ions with two or more negative charges don't bind their last electrons, which only the basis holds in. CCSD(T) is a composite estimate of its basis limit in a vacuum, with ωB97M-V's solvation energy added: Hartree–Fock in quadruple zeta, MP2's correlation extrapolated from triple and quadruple zeta (both by PySCF), and Psi4's DLPNO-CCSD(T) less its local MP2 in triple zeta, with its normal cut-offs, but for a tight one on pairs and looser ones on triples. The bases are jun-cc-pV(n+d)Z for H, B to F and Al to Cl, cc-pwCVnZ for the d block, and aug-cc-pwCVnZ less its highest diffuse shell for the heavier p block, with core potentials from Cu on. The d block's outer cores and the heavier p block's d shells are correlated, and other cores are frozen. On 14 small reactions of ours, the local approximation was 0.014 eV (0.6% of their mean size) from canonical CCSD(T) on average, and at most 0.04 eV (3%), and bound every complex a little too weakly.", "charges_and_bond_orders": "Charges, Wiberg's bond orders (both in intrinsic atomic orbitals) and frontier levels are ωB97M-V's in SMD. Atoms are numbered by their lines in that point's own structure, and angles are in degrees.", "free_energies": "A free energy adds to each method's energy the zero-point and thermal terms of a rigid rotor and harmonic oscillator, with Grimme's free-rotor entropy for soft modes, at 1 mol/L. Each state is the lowest arrangement that was found for it, with no symmetry number or entropy of conformers, so values are for one bond. Changes of conformer and of hydrogen bonds, the moves of protons away from an intermediate's centre or within the reactants' and products' complexes, and a metal's uptake of water are all taken to be fast.", "barriers_and_rates": "The barrier is the largest rise in free energy along the path, from the separate reactants, their complex, or any intermediate that is reached before that rise's top. B3LYP-D4, with estimated thermal terms, judges which minima off the path are so reached. But where such a minimum seemed deep enough to raise the barrier, and its way in lay within about 30 kJ/mol of that top, ωB97M-V at 25 °C settles it for all methods. Every method's barrier is along the path that is lowest by ωB97M-V, which needn't be its own lowest. Rates are Eyring's, with no tunnelling or recrossing. The continuum is that of pure water at 25 °C at every temperature, which is a rough stand-in for a hot or concentrated bath, and its own entropy is counted in the energy. Bringing molecules together costs a gas's entropy here, so a barrier from the separate reactants probably grows too fast with temperature, by roughly 15 kJ/mol in 100 K, and these rates give no reliable activation energy."}, "known_errors": "These calculations missed their check against measurements, in every method. On 31 measured rates of molecules in water, ωB97M-V's barriers are 13 kJ/mol (17%) off on average, which is over a hundredfold in rate. It orders 49 of 53 clearly different pairs of molecules' rates rightly, but its differences are about as far off as the measured ones are large. Against 19 etch rates of Si, Ge and their compounds, each taken as one site's barrier, it's 27 kJ/mol (30%) off, and orders only 16 of 21 clear pairs rightly, so it doesn't predict selectivities. Its 22 activation energies are 30 kJ/mol (51%) too low on average. No molecule tested an oxidation, fluoride's attack on Si, or any bond of Si or Ge but Si–O, and nothing tested HfO₂, ZrO₂, a low-k film or any III–V compound but AlN. For Si–O bonds, ωB97M-V's barriers are 13 kJ/mol (19%) too high on average for four methylsiloxanes with H₃O⁺ and OH⁻, but 30 (30%) too low against six etch rates of silica. Water's own path also runs in such a bath, so a barrier above water's doesn't mean that this etchant slows the step. In our own tests, three new searches in place of the one, with an earlier and less thorough way of following them up, moved 102 barriers by 4 kJ/mol (6%) on average, 13 of them by over 10, and by at most 26. Converging and vibrating the structures again in a triple-zeta basis on every atom moved 21 smaller cases' barriers by 1.2 kJ/mol (1.4%) on average, and by at most 4. The forces leave out the grid's response. Adding it, on a finer grid, moved 34 structures' free energies by 0.3 kJ/mol on average (0.4% of a typical barrier), and by at most 3.", "separate_reactants": {"about": "The zero of every level is the cluster alone at 1 mol/L, and the etchant together with its waters at 1 mol/L, each in the continuum. The etchant's waters are arranged as in a further search, for forms with fewer hydrogen bonds, whose softer vibrations lower the free energy. ", "cluster": {"centre": "Si2", "centre's_charge": 1.86, "centre's_neighbours": [{"atoms": "Si2–O5", "group": "O(Si), which leaves", "length_ang": 1.635, "bond_order": 0.72, "charge": -1.02, "hydrogen_bonds_accepted": 0}, {"atoms": "Si2–C1", "group": "CH₃", "length_ang": 1.839, "bond_order": 0.8, "charge": -0.94, "angle_from_the_leaving_atom": 112}, {"atoms": "Si2–O3", "group": "OH", "length_ang": 1.648, "bond_order": 0.75, "charge": -0.91, "hydrogen_bonds_accepted": 0, "angle_from_the_leaving_atom": 110}, {"atoms": "Si2–O4", "group": "OH", "length_ang": 1.653, "bond_order": 0.74, "charge": -0.92, "hydrogen_bonds_accepted": 0, "angle_from_the_leaving_atom": 104}], "highest_filled_eV": -10.98, "lowest_empty_eV": 0.73}, "etchant_with_its_waters": {"molecules": "C₂H₄O₂ + 4 H₂O", "highest_filled_eV": -10.804, "imaginary_modes_counted_as_real_per_cm": ["11i"]}}, "mechanism": "associative: the centre takes a new group, and the bond breaks afterwards", "lowest_path_found": [{"point": "the reactants' complex", "molecules": "Si₂CH₈O₃ + C₂H₄O₂ + 4 H₂O", "free_energy_at_25_C_kJ_per_mol": {"ωB97M-V": 21.3, "PBE0-D3(BJ)": 16.0, "r²SCAN-D4": 13.1, "LC-ωPBE-D3(BJ)": 24.7, "ωB97M-V in C-PCM": 21.2}, "energy_without_thermal_terms_by_ωB97M-V_kJ_per_mol": -54.6, "centre": "Si2", "centre's_charge": 1.83, "centre's_neighbours": [{"atoms": "Si2–O5", "group": "O(Si), which leaves", "length_ang": 1.642, "bond_order": 0.72, "charge": -1.01, "hydrogen_bonds_accepted": 0}, {"atoms": "Si2–C1", "group": "CH₃", "length_ang": 1.838, "bond_order": 0.82, "charge": -0.93, "angle_from_the_leaving_atom": 112}, {"atoms": "Si2–O3", "group": "OH", "length_ang": 1.65, "bond_order": 0.74, "charge": -0.91, "hydrogen_bonds_accepted": 1, "angle_from_the_leaving_atom": 109}, {"atoms": "Si2–O4", "group": "OH", "length_ang": 1.648, "bond_order": 0.74, "charge": -0.91, "hydrogen_bonds_accepted": 1, "angle_from_the_leaving_atom": 108}]}, {"point": "saddle 1", "what": "Between the two ends of its descents, Si2–O12 forms.", "unstable_mode_per_cm": "107i", "that_mode_mostly_changes": ["Si2–O12"], "free_energy_at_25_C_kJ_per_mol": {"ωB97M-V": 72.7, "PBE0-D3(BJ)": 77.0, "r²SCAN-D4": 71.8, "LC-ωPBE-D3(BJ)": 79.0, "ωB97M-V in C-PCM": 71.2}, "energy_without_thermal_terms_by_ωB97M-V_kJ_per_mol": -2.9, "note": "By ωB97M-V, with the thermal terms, it lies under a neighbouring minimum, and so is no barrier from that side.", "centre": "Si2", "centre's_charge": 1.79, "centre's_neighbours": [{"atoms": "Si2–O5", "group": "O(Si), which leaves", "length_ang": 1.728, "bond_order": 0.59, "charge": -1.0, "hydrogen_bonds_accepted": 1}, {"atoms": "Si2–C1", "group": "CH₃", "length_ang": 1.858, "bond_order": 0.8, "charge": -0.91, "angle_from_the_leaving_atom": 103}, {"atoms": "Si2–O3", "group": "OH", "length_ang": 1.664, "bond_order": 0.73, "charge": -0.91, "hydrogen_bonds_accepted": 0, "angle_from_the_leaving_atom": 97}, {"atoms": "Si2–O4", "group": "OH", "length_ang": 1.659, "bond_order": 0.73, "charge": -0.88, "hydrogen_bonds_accepted": 1, "angle_from_the_leaving_atom": 98}, {"atoms": "Si2–O12", "group": "OH₂", "length_ang": 2.302, "bond_order": 0.2, "charge": -0.75, "hydrogen_bonds_accepted": 0, "angle_from_the_leaving_atom": 175}]}, {"point": "intermediate 1", "what": "an adduct", "molecules": "Si₂CH₁₀O₄ + C₂H₄O₂ + 3 H₂O", "free_energy_at_25_C_kJ_per_mol": {"ωB97M-V": 74.8, "PBE0-D3(BJ)": 77.3, "r²SCAN-D4": 71.3, "LC-ωPBE-D3(BJ)": 78.9, "ωB97M-V in C-PCM": 73.6}, "energy_without_thermal_terms_by_ωB97M-V_kJ_per_mol": -7.4, "centre": "Si2", "centre's_charge": 1.77, "centre's_neighbours": [{"atoms": "Si2–O5", "group": "O(Si), which leaves", "length_ang": 1.774, "bond_order": 0.54, "charge": -1.0, "hydrogen_bonds_accepted": 1}, {"atoms": "Si2–C1", "group": "CH₃", "length_ang": 1.867, "bond_order": 0.79, "charge": -0.93, "angle_from_the_leaving_atom": 97}, {"atoms": "Si2–O3", "group": "OH", "length_ang": 1.675, "bond_order": 0.72, "charge": -0.91, "hydrogen_bonds_accepted": 0, "angle_from_the_leaving_atom": 93}, {"atoms": "Si2–O4", "group": "OH", "length_ang": 1.673, "bond_order": 0.71, "charge": -0.88, "hydrogen_bonds_accepted": 1, "angle_from_the_leaving_atom": 94}, {"atoms": "Si2–O12", "group": "OH₂", "length_ang": 2.018, "bond_order": 0.33, "charge": -0.71, "hydrogen_bonds_accepted": 0, "angle_from_the_leaving_atom": 174}]}, {"point": "saddle 2", "what": "Between the two ends of its descents, Si2–O5 breaks, H18 moves from O3 to O10 and H28 moves from O11 to O5.", "unstable_mode_per_cm": "391i", "that_mode_mostly_changes": ["O11–H28", "O5–H28"], "free_energy_at_25_C_kJ_per_mol": {"ωB97M-V": 100.9, "PBE0-D3(BJ)": 92.9, "r²SCAN-D4": 84.1, "LC-ωPBE-D3(BJ)": 98.7, "ωB97M-V in C-PCM": 98.9}, "energy_without_thermal_terms_by_ωB97M-V_kJ_per_mol": 30.9, "centre": "Si2", "centre's_charge": 1.79, "centre's_neighbours": [{"atoms": "Si2–O5", "group": "OH(Si), which leaves", "length_ang": 1.937, "bond_order": 0.38, "charge": -0.9, "hydrogen_bonds_accepted": 0}, {"atoms": "Si2–C1", "group": "CH₃", "length_ang": 1.86, "bond_order": 0.79, "charge": -0.92, "angle_from_the_leaving_atom": 89}, {"atoms": "Si2–O3", "group": "OH₂", "length_ang": 1.75, "bond_order": 0.56, "charge": -0.73, "hydrogen_bonds_accepted": 0, "angle_from_the_leaving_atom": 83}, {"atoms": "Si2–O4", "group": "OH", "length_ang": 1.672, "bond_order": 0.73, "charge": -0.88, "hydrogen_bonds_accepted": 0, "angle_from_the_leaving_atom": 83}, {"atoms": "Si2–O13", "group": "OH", "length_ang": 1.736, "bond_order": 0.62, "charge": -0.9, "hydrogen_bonds_accepted": 1, "angle_from_the_leaving_atom": 174}], "other_changing_bonds": [{"atoms": "O3–H18", "length_ang": 1.034, "bond_order": 0.62}, {"atoms": "O5–H28", "length_ang": 1.15, "bond_order": 0.47}, {"atoms": "O10–H18", "length_ang": 1.508, "bond_order": 0.2}, {"atoms": "O11–H28", "length_ang": 1.276, "bond_order": 0.36}]}, {"point": "the products' complex", "molecules": "SiCH₆O₃ + C₂H₄O₂ + SiH₄O + 3 H₂O", "free_energy_at_25_C_kJ_per_mol": {"ωB97M-V": 28.6, "PBE0-D3(BJ)": 22.4, "r²SCAN-D4": 20.8, "LC-ωPBE-D3(BJ)": 30.0, "ωB97M-V in C-PCM": 26.7}, "energy_without_thermal_terms_by_ωB97M-V_kJ_per_mol": -44.2, "centre": "Si2", "centre's_charge": 1.83, "centre's_neighbours": [{"atoms": "Si2–O5", "group": "OH(Si), which leaves", "length_ang": 3.575, "bond_order": 0, "charge": -0.9, "hydrogen_bonds_accepted": 1}, {"atoms": "Si2–C1", "group": "CH₃", "length_ang": 1.84, "bond_order": 0.82, "charge": -0.94}, {"atoms": "Si2–O3", "group": "OH", "length_ang": 1.654, "bond_order": 0.73, "charge": -0.91, "hydrogen_bonds_accepted": 1}, {"atoms": "Si2–O4", "group": "OH", "length_ang": 1.638, "bond_order": 0.78, "charge": -0.93, "hydrogen_bonds_accepted": 0}, {"atoms": "Si2–O7", "group": "OH", "length_ang": 1.664, "bond_order": 0.7, "charge": -0.89, "hydrogen_bonds_accepted": 1}]}], "barrier": {"at_25_C_kJ_per_mol": {"ωB97M-V": 100.9, "PBE0-D3(BJ)": 92.9, "r²SCAN-D4": 84.1, "LC-ωPBE-D3(BJ)": 98.7, "ωB97M-V in C-PCM": 98.9}, "range_over_the_methods_kJ_per_mol": 16.8, "that_range_as_percent_of_ωB97M-V's_barrier": 17, "by_ωB97M-V_it_runs": "from the separate reactants to saddle 2", "its_parts_by_ωB97M-V_kJ_per_mol": {"energy_in_a_vacuum": 1.7, "the_continuum": 29.3, "zero_point_energy": 4.1, "thermal_enthalpy": -8.1, "minus_T_times_entropy": 73.9}, "the_same_rise_by_the_structures'_B3LYP-D4_kJ_per_mol": 100.5}, "rates": [{"celsius": 25, "barrier_by_ωB97M-V_kJ_per_mol": 100.9, "log10_of_the_rate_per_second_with_1_mol_per_L_of_etchant": {"ωB97M-V": -4.9, "PBE0-D3(BJ)": -3.5, "r²SCAN-D4": -1.9, "LC-ωPBE-D3(BJ)": -4.5, "ωB97M-V in C-PCM": -4.5}, "log10_of_the_dilute_rate_constant_from_the_separate_reactants_by_ωB97M-V_L_per_mol_s": -4.9}, {"celsius": 80, "barrier_by_ωB97M-V_kJ_per_mol": 114.1, "log10_of_the_rate_per_second_with_1_mol_per_L_of_etchant": {"ωB97M-V": -4.0, "PBE0-D3(BJ)": -2.8, "r²SCAN-D4": -1.5, "LC-ωPBE-D3(BJ)": -3.7, "ωB97M-V in C-PCM": -3.7}}], "another_path": {"mechanism": "associative: the centre takes a new group, and the bond breaks afterwards", "points": ["the reactants' complex", "saddle 1", "intermediate 1", {"point": "saddle 3", "what": "Between the two ends of its descents, H24 moves from O3 to O7.", "unstable_mode_per_cm": "541i", "that_mode_mostly_changes": ["O3–H24", "O7–H24"], "free_energy_at_25_C_kJ_per_mol": {"ωB97M-V": 97.8, "PBE0-D3(BJ)": 91.4, "r²SCAN-D4": 82.1, "LC-ωPBE-D3(BJ)": 97.0, "ωB97M-V in C-PCM": 97.8}, "energy_without_thermal_terms_by_ωB97M-V_kJ_per_mol": 21.3, "note": "By ωB97M-V, with the thermal terms, it lies under a neighbouring minimum, and so is no barrier from that side.", "centre": "Si2", "centre's_charge": 1.78, "centre's_neighbours": [{"atoms": "Si2–O5", "group": "O(Si), which leaves", "length_ang": 1.834, "bond_order": 0.47, "charge": -0.99, "hydrogen_bonds_accepted": 1}, {"atoms": "Si2–C1", "group": "CH₃", "length_ang": 1.872, "bond_order": 0.77, "charge": -0.92, "angle_from_the_leaving_atom": 91}, {"atoms": "Si2–O3", "group": "OH", "length_ang": 1.745, "bond_order": 0.58, "charge": -0.78, "hydrogen_bonds_accepted": 1, "angle_from_the_leaving_atom": 86}, {"atoms": "Si2–O4", "group": "OH", "length_ang": 1.688, "bond_order": 0.71, "charge": -0.89, "hydrogen_bonds_accepted": 0, "angle_from_the_leaving_atom": 87}, {"atoms": "Si2–O13", "group": "OH", "length_ang": 1.778, "bond_order": 0.56, "charge": -0.9, "hydrogen_bonds_accepted": 1, "angle_from_the_leaving_atom": 174}], "other_changing_bonds": [{"atoms": "O3–H24", "length_ang": 1.217, "bond_order": 0.41}, {"atoms": "O7–H24", "length_ang": 1.2, "bond_order": 0.43}], "other_imaginary_modes_counted_as_real_per_cm": ["37i"]}, {"point": "intermediate 2", "what": "an adduct", "molecules": "Si₂CH₉O₄⁻ + C₂H₄O₂ + H₃O⁺ + 2 H₂O", "free_energy_at_25_C_kJ_per_mol": {"ωB97M-V": 102.4, "PBE0-D3(BJ)": 96.2, "r²SCAN-D4": 87.1, "LC-ωPBE-D3(BJ)": 102.5, "ωB97M-V in C-PCM": 104.0}, "energy_without_thermal_terms_by_ωB97M-V_kJ_per_mol": 19.8, "centre": "Si2", "centre's_charge": 1.77, "centre's_neighbours": [{"atoms": "Si2–O5", "group": "O(Si), which leaves", "length_ang": 1.853, "bond_order": 0.45, "charge": -0.99, "hydrogen_bonds_accepted": 1}, {"atoms": "Si2–C1", "group": "CH₃", "length_ang": 1.875, "bond_order": 0.76, "charge": -0.92, "angle_from_the_leaving_atom": 91}, {"atoms": "Si2–O3", "group": "OH", "length_ang": 1.717, "bond_order": 0.63, "charge": -0.84, "hydrogen_bonds_accepted": 1, "angle_from_the_leaving_atom": 88}, {"atoms": "Si2–O4", "group": "OH", "length_ang": 1.691, "bond_order": 0.7, "charge": -0.9, "hydrogen_bonds_accepted": 0, "angle_from_the_leaving_atom": 86}, {"atoms": "Si2–O13", "group": "OH", "length_ang": 1.79, "bond_order": 0.55, "charge": -0.9, "hydrogen_bonds_accepted": 1, "angle_from_the_leaving_atom": 176}], "imaginary_modes_counted_as_real_per_cm": ["36i"]}, {"point": "saddle 4", "what": "Between the two ends of its descents, Si2–O5 breaks and H28 moves from O11 to O5.", "unstable_mode_per_cm": "655i", "that_mode_mostly_changes": ["O11–H28", "O5–H28"], "free_energy_at_25_C_kJ_per_mol": {"ωB97M-V": 103.8, "PBE0-D3(BJ)": 94.5, "r²SCAN-D4": 84.1, "LC-ωPBE-D3(BJ)": 102.3, "ωB97M-V in C-PCM": 105.5}, "energy_without_thermal_terms_by_ωB97M-V_kJ_per_mol": 29.4, "centre": "Si2", "centre's_charge": 1.78, "centre's_neighbours": [{"atoms": "Si2–O5", "group": "OH(Si), which leaves", "length_ang": 1.981, "bond_order": 0.35, "charge": -0.92, "hydrogen_bonds_accepted": 0}, {"atoms": "Si2–C1", "group": "CH₃", "length_ang": 1.867, "bond_order": 0.78, "charge": -0.92, "angle_from_the_leaving_atom": 88}, {"atoms": "Si2–O3", "group": "OH", "length_ang": 1.696, "bond_order": 0.66, "charge": -0.85, "hydrogen_bonds_accepted": 1, "angle_from_the_leaving_atom": 86}, {"atoms": "Si2–O4", "group": "OH", "length_ang": 1.681, "bond_order": 0.71, "charge": -0.89, "hydrogen_bonds_accepted": 0, "angle_from_the_leaving_atom": 83}, {"atoms": "Si2–O13", "group": "OH", "length_ang": 1.757, "bond_order": 0.59, "charge": -0.9, "hydrogen_bonds_accepted": 1, "angle_from_the_leaving_atom": 177}], "other_changing_bonds": [{"atoms": "O5–H28", "length_ang": 1.193, "bond_order": 0.42}, {"atoms": "O11–H28", "length_ang": 1.224, "bond_order": 0.41}]}, "the products' complex"], "barrier_at_25_C_kJ_per_mol": {"ωB97M-V": 103.8, "PBE0-D3(BJ)": 96.2, "r²SCAN-D4": 87.1, "LC-ωPBE-D3(BJ)": 102.5, "ωB97M-V in C-PCM": 105.5}}, "net_reaction": {"about": "That bond's reaction with the neutral reagent, between separate molecules in the continuum with no explicit water, each at 1 mol/L but for water, which is pure. Against eight measured equilibria, ωB97M-V's net reactions are 28 kJ/mol (109%) too favourable for the four in which HF replaces a borate's OH, and 6 (47%) off on average for the rest.", "smiles": "C[Si](O)(O)O[SiH3] + O >> C[Si](O)(O)O + O[SiH3]", "free_energy_at_25_C_kJ_per_mol": {"ωB97M-V": 4.8, "PBE0-D3(BJ)": 5.0, "r²SCAN-D4": 4.0, "LC-ωPBE-D3(BJ)": 6.6, "CCSD(T)": 6.9, "ωB97M-V in C-PCM": 5.6}, "energy_without_thermal_terms_by_ωB97M-V_kJ_per_mol": 19.6}, "other_saddles_or_held_points": {"about": "These are the structures' own B3LYP-D4 energies, with no thermal terms, above the reactants' complex. None is on the paths above.", "list": [{"between": ["the reactants' complex", "the products' complex"], "is_a_saddle": true, "energy_kJ_per_mol": 94.2, "changing_bonds_ang": ["Si–O 2.31", "O–H 1.35", "O–H 1.10", "O–H 1.51", "O–H 1.04"]}]}, "starts_in_the_search": 9216, "series": ["Si–OSiH₃, with OH or CH₃ on the centre, in which what changes is the number of CH₃ groups on the centre", "Si(OH)₂R–OSiH₃, in which what changes is the group R on the centre", "Si(CH₃)(OH)₂–OSiH₃ with each etchant"], "structures_ang": {"the separate cluster": ["C -0.397 -0.706 -1.971", "Si 0.187 -0.639 -0.228", "O 1.637 -1.423 -0.179", "O -0.876 -1.294 0.856", "O 0.368 0.902 0.288", "Si 0.000 2.008 1.450", "H -0.552 -1.749 -2.290", "H -1.351 -0.166 -2.078", "H 0.341 -0.245 -2.646", "H 2.095 -1.509 0.671", "H -1.137 -2.221 0.750", "H 0.542 1.575 2.761", "H 0.614 3.298 1.059", "H -1.471 2.168 1.558"], "the reactants' complex": ["C 1.301 3.256 -1.608", "Si 0.398 2.039 -0.568", "O 1.487 1.261 0.399", "O -0.393 0.977 -1.549", "O -0.723 2.763 0.388", "Si -1.480 2.851 1.844", "O 2.546 -1.154 -0.514", "C -0.819 -2.503 2.669", "C 0.191 -1.696 1.910", "O 0.889 -2.400 1.039", "O 0.345 -0.486 2.074", "O 0.877 -1.155 -2.713", "O -0.805 -2.890 -1.324", "O -2.181 -0.674 -0.469", "H 0.600 3.822 -2.240", "H 1.858 3.969 -0.980", "H 2.020 2.742 -2.266", "H 1.079 -1.075 -3.657", "H -1.113 0.410 -1.149", "H -2.141 4.173 1.940", "H -2.500 1.780 1.954", "H -0.497 2.705 2.945", "H 2.089 -1.238 -1.384", "H 2.410 -0.211 -0.278", "H -0.344 -3.400 3.094", "H -1.595 -2.844 1.964", "H -1.280 -1.901 3.460", "H 1.551 -1.847 0.482", "H 1.120 0.614 1.057", "H 0.443 -0.309 -2.444", "H -0.266 -3.021 -0.523", "H -0.211 -2.383 -1.923", "H -3.067 -0.642 -0.860", "H -1.789 -1.532 -0.771"], "saddle 1": ["C 2.390 -0.180 -1.612", "Si 0.610 -0.231 -1.082", "O -0.485 -1.102 -1.984", "O 0.311 -0.164 0.548", "O 0.032 1.344 -1.494", "Si 0.577 2.593 -2.430", "O 0.448 -1.944 2.571", "C -3.562 2.713 1.457", "C -2.310 2.147 0.860", "O -2.344 2.047 -0.460", "O -1.331 1.800 1.518", "O 1.186 -2.407 -0.601", "O 2.917 -2.654 1.572", "O -0.818 -3.703 0.852", "H 2.736 0.844 -1.818", "H 2.535 -0.780 -2.524", "H 3.041 -0.599 -0.831", "H -1.126 -0.543 -2.448", "H -0.207 0.617 0.860", "H -0.541 3.553 -2.576", "H 0.991 2.100 -3.767", "H 1.729 3.270 -1.787", "H 0.180 -1.536 3.407", "H 0.374 -1.237 1.879", "H -3.711 3.737 1.081", "H -4.427 2.115 1.131", "H -3.497 2.721 2.551", "H -1.465 1.728 -0.821", "H 1.889 -2.476 0.085", "H 0.421 -2.891 -0.211", "H 3.556 -1.932 1.672", "H 2.148 -2.393 2.129", "H -0.526 -3.154 1.614", "H -1.720 -3.404 0.659"], "intermediate 1": ["C 2.379 -0.161 -1.653", "Si 0.630 -0.377 -1.037", "O -0.533 -1.166 -1.949", "O 0.332 -0.170 0.596", "O 0.031 1.234 -1.479", "Si 0.602 2.502 -2.359", "O 0.412 -1.925 2.629", "C -3.528 2.663 1.408", "C -2.255 2.136 0.818", "O -2.334 1.869 -0.476", "O -1.221 1.957 1.461", "O 1.109 -2.278 -0.558", "O 2.840 -2.584 1.501", "O -0.801 -3.618 0.823", "H 2.797 0.792 -1.293", "H 2.381 -0.125 -2.755", "H 3.059 -0.967 -1.345", "H -1.119 -0.552 -2.415", "H -0.103 0.674 0.852", "H -0.493 3.496 -2.471", "H 1.010 2.072 -3.720", "H 1.766 3.143 -1.697", "H 0.142 -1.530 3.471", "H 0.345 -1.207 1.945", "H -3.798 3.605 0.905", "H -4.342 1.946 1.221", "H -3.413 2.832 2.485", "H -1.439 1.582 -0.842", "H 1.839 -2.362 0.113", "H 0.352 -2.793 -0.169", "H 3.499 -1.881 1.609", "H 2.113 -2.354 2.124", "H -0.545 -3.109 1.626", "H -1.711 -3.345 0.629"], "saddle 2": ["C -1.899 -0.792 1.293", "Si -1.709 -0.223 -0.468", "O -0.249 0.651 -0.875", "O -2.605 -0.811 -1.751", "O -0.612 -1.779 -0.824", "Si -0.817 -2.878 -2.066", "O 0.183 3.047 -0.264", "C 3.598 -1.350 1.047", "C 2.288 -1.198 0.324", "O 2.094 -0.178 -0.398", "O 1.399 -2.098 0.495", "O -1.783 2.997 1.645", "O -2.596 1.259 -0.286", "O 2.750 2.384 0.439", "H -0.910 -0.888 1.768", "H -2.362 -1.791 1.317", "H -2.510 -0.104 1.894", "H 0.686 0.226 -0.756", "H -3.385 -0.290 -1.989", "H 0.318 -3.826 -1.925", "H -2.082 -3.630 -1.926", "H -0.733 -2.235 -3.395", "H 1.102 2.937 0.090", "H -0.146 1.673 -0.643", "H 4.415 -0.900 0.467", "H 3.811 -2.404 1.267", "H 3.519 -0.805 2.002", "H 0.330 -1.920 -0.180", "H -0.409 3.202 0.512", "H -2.195 2.367 0.998", "H -2.692 1.806 -1.080", "H -2.394 3.748 1.697", "H 2.643 1.440 0.181", "H 2.949 2.364 1.388"], "the products' complex": ["C -0.332 -3.183 2.091", "Si -0.130 -1.471 1.449", "O -1.633 -0.909 1.051", "O 0.619 -0.524 2.557", "O -1.394 1.449 -0.180", "Si -1.191 2.968 0.442", "O 0.833 -1.376 0.096", "C 3.203 2.863 -0.117", "C 2.413 1.682 0.360", "O 2.250 0.747 -0.557", "O 1.959 1.586 1.500", "O -0.456 -1.925 -2.204", "O -0.606 0.782 -2.609", "O -2.837 -2.361 -0.989", "H -0.943 -3.186 3.008", "H -0.835 -3.817 1.344", "H 0.646 -3.631 2.326", "H -0.159 -2.596 -2.837", "H 1.110 0.261 2.205", "H -1.134 2.829 1.915", "H -2.334 3.846 0.080", "H 0.058 3.582 -0.071", "H 0.428 -1.644 -0.772", "H 1.710 -0.041 -0.231", "H 4.225 2.533 -0.365", "H 2.752 3.261 -1.038", "H 3.240 3.639 0.656", "H -0.545 -0.203 -2.573", "H -1.638 -0.009 0.626", "H -1.351 -2.212 -1.880", "H -2.519 -1.889 -0.183", "H -1.274 0.971 -3.285", "H -1.110 1.239 -1.120", "H -3.028 -3.264 -0.695"], "saddle 3": ["C -1.801 -1.502 0.491", "Si -1.432 -0.480 -1.033", "O -0.343 0.874 -0.873", "O -1.970 -0.890 -2.579", "O 0.061 -1.482 -1.395", "Si 0.562 -2.110 -2.829", "O -0.727 2.863 0.441", "C 3.464 -0.711 1.792", "C 2.413 -0.615 0.729", "O 2.137 0.442 0.145", "O 1.797 -1.741 0.462", "O -2.911 1.901 1.598", "O -2.796 0.626 -0.752", "O 1.668 2.791 1.595", "H -0.980 -1.388 1.218", "H -1.845 -2.572 0.231", "H -2.741 -1.221 0.988", "H 0.604 0.648 -0.697", "H -2.829 -0.513 -2.813", "H 1.920 -2.672 -2.594", "H -0.304 -3.215 -3.310", "H 0.677 -1.087 -3.900", "H 0.112 2.908 0.988", "H -0.580 1.885 -0.239", "H 3.922 0.268 1.974", "H 4.232 -1.435 1.477", "H 3.010 -1.097 2.718", "H 1.083 -1.625 -0.276", "H -1.488 2.620 1.046", "H -2.760 1.275 2.322", "H -2.871 1.357 -1.384", "H -2.950 1.343 0.769", "H 1.695 2.587 2.543", "H 1.972 1.969 1.149"], "intermediate 2": ["C -1.730 -1.444 0.484", "Si -1.400 -0.438 -1.063", "O -0.354 0.920 -0.961", "O -1.966 -0.902 -2.588", "O 0.098 -1.464 -1.435", "Si 0.515 -2.209 -2.836", "O -0.713 2.876 0.538", "C 3.466 -0.687 1.794", "C 2.441 -0.574 0.706", "O 2.163 0.495 0.148", "O 1.851 -1.702 0.392", "O -2.882 1.917 1.542", "O -2.805 0.633 -0.781", "O 1.587 2.714 1.721", "H -0.883 -1.336 1.182", "H -1.795 -2.516 0.234", "H -2.648 -1.151 1.011", "H 0.591 0.693 -0.817", "H -2.839 -0.549 -2.806", "H 1.868 -2.793 -2.623", "H -0.398 -3.323 -3.197", "H 0.610 -1.276 -3.989", "H 0.130 2.862 1.108", "H -0.590 2.071 -0.143", "H 3.909 0.291 2.013", "H 4.250 -1.395 1.481", "H 2.994 -1.100 2.699", "H 1.134 -1.578 -0.347", "H -1.519 2.592 1.096", "H -2.765 1.290 2.273", "H -2.894 1.359 -1.416", "H -2.938 1.354 0.711", "H 1.579 2.433 2.650", "H 1.933 1.939 1.220"], "saddle 4": ["C -1.726 -1.467 0.504", "Si -1.421 -0.419 -1.010", "O -0.341 0.885 -0.891", "O -1.855 -0.918 -2.554", "O 0.175 -1.534 -1.377", "Si 0.572 -2.230 -2.827", "O -0.735 2.884 0.578", "C 3.441 -0.748 1.809", "C 2.375 -0.647 0.750", "O 2.071 0.466 0.256", "O 1.827 -1.746 0.373", "O -2.950 1.975 1.523", "O -2.827 0.610 -0.780", "O 1.452 2.553 1.898", "H -0.845 -1.450 1.164", "H -1.884 -2.518 0.211", "H -2.599 -1.131 1.081", "H 0.594 0.661 -0.652", "H -2.717 -0.598 -2.856", "H 1.915 -2.840 -2.630", "H -0.366 -3.310 -3.213", "H 0.677 -1.239 -3.923", "H 0.093 2.834 1.179", "H -0.608 2.087 -0.092", "H 3.198 -1.538 2.534", "H 3.583 0.214 2.317", "H 4.387 -1.026 1.314", "H 0.986 -1.621 -0.508", "H -1.567 2.619 1.107", "H -2.867 1.374 2.280", "H -2.938 1.312 -1.439", "H -3.001 1.387 0.717", "H 2.078 3.289 1.818", "H 1.823 1.825 1.339"]}, "run_times": ["search by a learned potential (OrbMol-v2) plus a model of solvation (34 atoms): 867 s on 32 vCPUs (AMD EPYC).", "convergence of saddles, with the descents to their ends, by B3LYP-D4 in C-PCM water, in PySCF, 5 runs (34 atoms): 781 to 1,614 s each on 16 vCPUs (Intel Xeon).", "relaxation of the lowest candidates by B3LYP-D4 in C-PCM water, in PySCF, 4 runs (34 atoms): 372 to 739 s each on 16 vCPUs (AMD EPYC, Intel Xeon).", "vibrations by B3LYP-D4 in C-PCM water, in PySCF, 8 runs (34 atoms): 865 to 1,419 s each on 32 vCPUs (AMD EPYC, Intel Xeon).", "def2-TZVPD single points in PySCF, in four functionals in SMD water, and in ωB97M-V also in C-PCM and a vacuum, 9 runs (34 atoms): 820 to 1,328 s each on 8 vCPUs (AMD EPYC, Intel Xeon).", "search by a learned potential (OrbMol-v2) plus a model of solvation, 3 runs (11 to 20 atoms): 84 to 767 s each on 16 vCPUs (AMD EPYC, Intel Xeon).", "relaxation of the lowest candidates by B3LYP-D4 in C-PCM water, in PySCF, 5 runs (3 to 20 atoms): 17 to 275 s each on 4 vCPUs (AMD EPYC, Intel Xeon).", "vibrations by B3LYP-D4 in C-PCM water, in PySCF, 4 runs (3 to 14 atoms): 7 to 393 s each on 4 vCPUs (AMD EPYC).", "vibrations by B3LYP-D4 in C-PCM water, in PySCF (20 atoms): 231 s on 16 vCPUs (AMD EPYC).", "search by a learned potential (OrbMol-v2) plus a model of solvation, 2 runs (3 to 6 atoms): 10 to 18 s each on 4 vCPUs (AMD EPYC).", "def2-TZVPD single points in PySCF, in four functionals in SMD water, and in ωB97M-V also in C-PCM and a vacuum, 5 runs (3 to 20 atoms): 18 to 510 s each on 4 vCPUs (AMD EPYC)."]}